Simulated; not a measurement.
{"formula": "Sc3MgCo2", "space_group": "P4/mmm", "property": "plasma frequency and Fermi velocity", "method": {"name": "r²SCAN", "program": "The DFT code and BoltzTraP2 26.3.1", "known_error": "In our tests on 28 metals, its plasma frequencies missed the measured ones by 13% in the median and were mostly too high, most of all in the magnets Fe and FeSn, at 1.7 and 2.6 times the measured."}, "notes": ["BoltzTraP2 interpolated the bands from 180 irreducible k-points. The sums over the Fermi surface are at 300 K, without spin–orbit coupling. The plasma frequency is Drude's, unscreened. All electrons are taken to have one mean free path λ, which isn't calculated. Correlations that make electrons heavier are left out.", "These are the figures of the magnetic order that is given, and can change much with that order.", "The remaining notes are on the crystal's structure and ground state.", "r²SCAN can give a metal moments that are too large, or that the real one lacks, and can choose the wrong order."], "structure": {"cell": {"a": 3.174, "c": 10.942}, "sites": [["Sc", "1a", 0, 0, 0], ["Sc", "2g", 0, 0, 0.2819], ["Mg", "1d", 0.5, 0.5, 0.5], ["Co", "2h", 0.5, 0.5, 0.1486]], "relaxed_in": "r²SCAN", "starting_structure": "a calculated one, made by putting other elements into a structure from the Materials Project or the Crystallography Open Database and relaxing it with the learned potential PET-OMat"}, "values": {"plasma_frequency_eV": 3.87, "rms_fermi_velocity_1e5_m_per_s": 5.66, "resistivity_times_mean_free_path_1e-16_ohm_m2": 20.1, "lowest_plasma_frequency_eV": 3.29, "highest_plasma_frequency_eV": 4.13, "resistivity_times_mean_free_path_along_best_axis_1e-16_ohm_m2": 17.4, "resistivity_times_mean_free_path_along_worst_axis_1e-16_ohm_m2": 29.2, "spin_polarisation_of_current_percent": 88}, "ground_state": {"method": "r²SCAN", "program": "dft", "energy_above_hull_meV_per_atom": 0, "magnetic_order": "ferromagnetic"}, "notes_on_the_results": {"notes": ["The plasma frequency is 4.13 eV in the ab plane and 3.29 along c, with a root mean square of 3.87.", "The resistivity times λ is 17.4 × 10⁻¹⁶ Ω m² in the ab plane and 29.2 along c, with a harmonic mean of 20.1.", "The mean plasma frequency is 3.76 eV for the majority spin and 0.93 eV for the minority spin, which add in squares. In these sums the two spins have 0.31 and 0.02 states per eV and atom, with root-mean-square velocities of 5.69 and 5.28 × 10⁵ m/s. With one relaxation time, the current's spin polarisation is 88%, in favour of the majority spin."]}, "run_times": {"this_property": ["r²SCAN single point with band energies, 3 runs (6 atoms, 968 k-points, spin-polarised): from 13 s (bands at 84 k-points) to 19 s (bands at 320 k-points) on 16 vCPUs (AMD EPYC), summing to 48 s.", "BoltzTraP2, band interpolation and Boltzmann transport, 2 runs (6 atoms, 9 bands): 12 s (84 irreducible k-points) and 12 s (180 irreducible k-points) on 4 vCPUs (Intel Xeon).", "Together these used 14 vCPU-minutes."]}}